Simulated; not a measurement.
{"formula": "MnCo2Al4", "space_group": "R-3m", "property": "surface energy and work function", "of": {"face": "(1 0 -1 1)", "termination": "Al, with Co at 0.46 Å, Al at 0.89 Å and Mn at 1.35 Å beneath it as cut"}, "method": {"name": "r²SCAN on a slab", "program": "dft", "known_error": "In our r²SCAN tests on four faces of Fe and Ni, work functions were 0.25 to 1.0 eV too low, and Fe's mean surface energy matched measurement; other magnets' are untested."}, "notes": ["The slab was started in the crystal's magnetic order, and no other was tried at the face.", "The surface stress is rough: in our test on one face of a metal, it went from 0.8 to 1.9 N/m with the mesh and the thickness.", "The moments are sizes, for each element's outermost atoms, however deep those lie. Each is within a sphere whose radius is about 0.4 of its atom's shortest bond, so a change in that bond at the face changes the value by that alone.", "The cut breaks 22.5 Co–Al (2.38 to 2.60 Å), 11.2 Al–Al (2.70 to 2.78 Å), 7.5 Mn–Al (2.59 Å) and 7.5 Mn–Co (2.76 Å) bonds per nm², for the two new faces together.", "The slab is bare and stoichiometric. A learned potential (PET-OMat) chose its cut and starting positions, from which r²SCAN relaxed it. A reconstruction may have been missed, and no other thickness was tried.", "The remaining notes are on the crystal's structure and ground state.", "r²SCAN puts the magnetic metals Cr, Fe and Co too low in energy beside many of their compounds, so one that has been made can seem unstable, most of all where that element is among its competing phases.", "r²SCAN can give a metal moments that are too large, or that the real one lacks, and can choose the wrong order."], "structure": {"cell": {"a": 4.072, "c": 19.347}, "sites": [["Mn", "3a", 0, 0, 0], ["Co", "6c", 0, 0, 0.2584], ["Al", "6c", 0, 0, 0.1326], ["Al", "6c", 0, 0, 0.3897]], "relaxed_in": "r²SCAN", "starting_structure": "a calculated one from the Alexandria database", "slab": {"atoms": 42, "thickness_A": 10.4, "surface_cell": {"a": 4.07, "b": 13.11, "gamma": 90.0}}}, "values": {"surface_energy_J_per_m2": 2.18, "work_function_eV": 4.15, "tensile_surface_stress_averaged_over_directions_N_per_m": 0.5, "outer_atoms_move_out_from_slab_middle_A": {"Al": -0.04}, "moment_within_spheres_of_topmost_atoms_μB": {"Mn": 3.19}, "their_moment_within_spheres_in_the_crystal_μB": {"Mn": 3.17}}, "ground_state": {"method": "r²SCAN", "program": "dft", "energy_above_hull_meV_per_atom": 21, "magnetic_order": "antiferromagnetic"}, "run_times": {"this_property": ["The learned potential PET-OMat, first guess at the structure, which DFT may not use (14 atoms): 13 s on 4 vCPUs (AMD EPYC).", "The learned potential PET-OMat, screening and relaxations of candidate slabs, 4 runs: from 59 s (at most 96 atoms, 1 face) to 3.1 min (at most 96 atoms, 11 faces) on 16 vCPUs (AMD EPYC), summing to 7.2 min.", "r²SCAN relaxation in a fixed cell (14 atoms, 81 k-points, spin-polarised, cell with vacuum, 4 steps): 42 s on 4 vCPUs (Intel Xeon Platinum 8488C).", "r²SCAN relaxation in a fixed cell (42 atoms, 27 k-points, spin-polarised, cell with vacuum, 5 steps): 32 s on 16 vCPUs (AMD EPYC).", "r²SCAN relaxation in a fixed cell (56 atoms, 27 k-points, spin-polarised, cell with vacuum, 5 steps): 8 s on one H100 GPU.", "r²SCAN single point, 2 runs (14 atoms, spin-polarised): 33 s (196 k-points, cell with vacuum) and 2.5 min (1,330 k-points) on 4 vCPUs.", "r²SCAN single point (42 atoms, 70 k-points, spin-polarised, cell with vacuum): 49 s on 16 vCPUs (AMD EPYC).", "r²SCAN single point (56 atoms, 56 k-points, spin-polarised, cell with vacuum): 10 s on one H100 GPU.", "r²SCAN single point (14 atoms, 1,176 k-points, spin-polarised): 79 s on 4 vCPUs (Intel Xeon 6975P-C).", "r²SCAN single point (14 atoms, 1,120 k-points, spin-polarised): 5 s on one H100 GPU.", "r²SCAN single point (56 atoms, 56 k-points, spin-polarised, cell with vacuum): 3.0 min on 16 vCPUs (AMD EPYC).", "r²SCAN relaxation in a fixed cell (56 atoms, 27 k-points, spin-polarised, cell with vacuum, 6 steps): 3.8 min on 16 vCPUs (AMD EPYC).", "Together these used 4.4 vCPU-hours and 23 s of an H100.", "These runs were for 4 cuts of its faces together."]}}